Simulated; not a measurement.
{"material": "amorphous MgAl₂O₄", "defect": "Rh in place of Mg", "method": "These results are calculated by density functional theory, in the hybrid HSE06 unless a key names another functional. The film is modelled by 6 periodic cells, with no surface, which were chosen from 8 for a low energy and a wide gap. First the learned potential PET-MAD-S 1.6 quenched them from the melt at about 60 K/ps, with springs to keep hot anions from pairing. r²SCAN then aged each by keeping whichever of over 100 local disturbances lowered it, and r²SCAN+rVV10 relaxed it to zero stress. Plain r²SCAN then relaxed its atoms once more. Each site is a random Mg atom of a cell. The film only relaxes about the defect, and isn't melted or annealed with it, so an impurity that was there during growth may be bonded otherwise. Our plane-wave PAW DFT code relaxed each charge at fixed volume and spin, first in r²SCAN (500 eV) from distorted starts and from the neighbouring charges' structures, and then in HSE06 (450 eV) from the best of those, at the k-point (¼, ¼, ¼), with Γ too for the band edges. Spin–orbit coupling and zero-point motion are left out. Charged cells have Kumagai and Oba's correction, and vertical levels that of Gake et al., both in our own code, with the film's dielectric constants from perturbation theory in r²SCAN, at Γ in one to three of its cells.", "known_error": "In our tests, mostly on vacancies, H and main-group guests in oxides and nitrides, a site's thermodynamic level in HSE06 moved by 0.05 eV in VASP at the same structures (root mean square), by 0.2 in a cell four times as large, and by 0.2 with 60% more starts, which moved a mean of six sites by 0.1. Most hardly moved, and a few by 1 eV or more. Those starts moved HSE06's vertical levels by 0.4 eV, and formation energies in both HSE06 and r²SCAN by 0.2, apart from two sites in Si₃N₄. Where we compared them, HSE06's gaps of such cells lay from about 1.5 eV under measured ones (SiO₂ and AlN) to about 1 over (Nb₂O₅), so whether a level near an edge is in a real film's gap isn't settled.", "check_against_measurements": "In HSE06, eleven vertical levels in amorphous oxides were 0.9 eV from measured absorption, photoemission and detrapping energies (root mean square), which misses our bar of 0.6, though an absorption also has the attraction that these leave out. The error in a change was 1.2 eV, against 2.1 for predicting none. HSE06's thermodynamic levels in two silicate glasses failed against redox potentials in melts: under 80% of pairs were in order, and changes were worse than predicting none. A melt compensates each charge and these cells don't, and the errors follow the defect's charge, by about 1 eV for each unit.", "definitions": "A level is the Fermi level at which two relaxed charges are equal in energy, whatever barrier lies between them. A vertical level keeps the atoms of its first charge, and has no attraction between electron and hole. Each method's edges are its own highest filled and lowest empty levels of the same cell with nothing added. They can be tail states, and they and the film's own traps can lie on the miscoordinated atoms that a fast quench leaves. U is the level at which a charge gains an electron less that at which it loses one. It is given only at sites where every carrier is on or beside the defect, and the spin on the Rh changes in both steps with no bond between anions made or broken, so its mean needn't be the difference of the mean levels. A carrier counts as spread if under about half of it lies in a sphere of 15 atoms' volume. So small a cell can't hold a shallow, hydrogen-like state. A state with no unpaired electron is spin-restricted. Each method has its own state of each charge, which is the lowest that it found, except that one with a spread carrier has to be 0.7 eV lower to count, and one with a carrier trapped elsewhere 0.5 eV. Charges that weren't tried can be lower, as the film itself can trap further carriers. A bond is any contact within 0.45 Å of the covalent radii's sum that no third atom bridges at over 80°. Formation energies have the Fermi level at the method's own valence edge, and exchange atoms with fcc Rh and hcp Mg. They leave out what the glass itself gained, where undoing the defect shows a gain. If the Rh held all the change, its formal valence would be the charge plus 2. An atom's spin or share is that in its Voronoi cell.", "charges_tried": ["+2", "+1", "0", "−1"], "site": "5 of 6", "place_angstrom": [1.33, 8.95, 7.93], "bonds_of_the_Mg_that_was_there_in_r2scan": "O at 1.97, O at 2.06, O at 2.06, O at 2.07, O at 2.13, O at 2.33 Å", "the_host_cells_atoms_by_number_of_bonds_in_r2scan": {"Al": {"4": 20, "5": 8, "6": 2}, "Mg": {"4": 2, "5": 10, "6": 3}, "O": {"2": 1, "3": 31, "4": 27, "5": 1}}, "structure_before_relaxing_made_from_the_r2scan_host": {"lattice_angstrom": [[10.273, 0.013, -0.194], [0.013, 10.474, -0.125], [-0.193, -0.126, 10.671]], "positions_angstrom": {"Al1": [0.0, 4.63, 5.77], "Al2": [-0.74, 8.29, 9.81], "Al3": [2.14, 2.19, 1.51], "Al4": [6.26, 0.18, 3.02], "Al5": [10.37, 5.87, 7.88], "Al6": [6.32, 7.61, 3.11], "Al7": [8.72, 0.2, 7.76], "Al8": [4.37, 4.16, 2.86], "Al9": [6.76, 8.3, 8.39], "Al10": [1.55, 3.83, 8.98], "Al11": [5.76, 2.62, 5.35], "Al12": [2.84, 1.79, 7.32], "Al13": [0.47, 4.34, 3.22], "Al14": [10.03, 9.59, 5.13], "Al15": [5.67, 7.75, 0.19], "Al16": [7.42, 4.69, 3.81], "Al17": [0.39, 2.0, 6.72], "Al18": [4.22, 7.07, 7.0], "Al19": [1.99, 5.23, 0.73], "Al20": [8.89, 7.08, 4.88], "Al21": [1.87, 9.85, 3.3], "Al22": [3.37, 7.09, 2.07], "Al23": [8.21, 9.26, 1.19], "Al24": [4.04, 2.25, 9.88], "Al25": [7.39, 5.6, 9.56], "Al26": [3.21, 9.49, 5.88], "Al27": [6.65, 3.67, 0.79], "Al28": [2.37, 7.4, 9.91], "Al29": [8.36, 1.2, 10.35], "Al30": [5.61, 0.79, 7.33], "Mg31": [6.28, 5.41, 6.61], "Mg32": [3.41, 10.07, 0.82], "Mg33": [1.05, 0.64, 9.88], "Mg34": [7.96, 3.09, 7.39], "Mg35": [3.9, 9.6, 8.66], "Mg36": [5.98, 0.21, 10.63], "Mg37": [9.9, 3.89, 0.16], "Mg38": [1.71, 7.2, 4.77], "Mg39": [6.58, 9.02, 5.76], "Mg40": [2.93, 4.34, 5.94], "Mg41": [3.59, 1.8, 4.21], "Mg42": [4.37, 4.91, 9.1], "Mg43": [9.98, 1.05, 2.37], "Mg44": [0.39, 7.25, 2.09], "O45": [5.7, 1.5, 4.0], "O46": [10.15, 7.26, 3.76], "O47": [1.33, 4.84, 7.26], "O48": [9.46, 6.09, 6.3], "O49": [1.82, 7.02, 0.8], "O50": [4.99, 0.96, 9.04], "O51": [2.54, 5.44, 9.72], "O52": [7.84, 9.97, 10.31], "O53": [6.24, 9.16, 3.88], "O54": [4.87, 9.74, 6.64], "O55": [8.09, 7.31, 9.12], "O56": [8.47, 1.66, 8.68], "O57": [9.7, 8.46, 0.71], "O58": [0.56, 7.33, 8.94], "O59": [0.38, 5.21, 1.72], "O60": [7.21, 9.8, 7.57], "O61": [4.3, 3.75, 4.61], "O62": [-0.16, 4.63, 9.3], "O63": [9.19, 4.47, 3.9], "O64": [2.23, 8.13, 3.03], "O65": [3.18, 5.26, 2.06], "O66": [3.04, 1.4, 0.02], "O67": [9.75, 0.51, 6.35], "O68": [9.53, 3.25, 6.27], "O69": [-0.35, 9.75, 8.82], "O70": [7.2, 2.04, 0.5], "O71": [3.58, 2.65, 2.39], "O72": [1.2, 8.77, 5.97], "O73": [5.58, 8.85, 9.58], "O74": [4.86, 6.79, 2.92], "O75": [3.26, 3.12, 8.54], "O76": [2.59, 0.02, 7.49], "O77": [5.27, 10.39, 1.46], "O78": [1.7, 3.54, 0.2], "O79": [7.38, 6.5, 4.08], "O80": [0.81, 2.7, 2.74], "O81": [6.86, 1.73, 6.55], "O82": [6.26, 4.2, 2.49], "O83": [1.39, 5.01, 4.65], "O84": [1.92, 0.38, 2.01], "O85": [6.06, 7.38, 7.02], "O86": [0.24, 10.21, 3.8], "O87": [3.47, 7.71, 5.59], "O88": [10.11, 1.62, 0.37], "O89": [4.01, 7.94, 0.6], "O90": [4.95, 3.56, 10.54], "O91": [1.08, 2.06, 8.36], "O92": [7.18, 4.68, 8.12], "O93": [6.96, 7.98, 1.43], "O94": [2.16, 9.3, 9.86], "O95": [4.42, 1.91, 6.47], "O96": [6.82, 4.07, 5.32], "O97": [4.34, 5.33, 7.08], "O98": [3.04, -0.04, 4.55], "O99": [5.75, 6.18, 9.93], "O100": [3.27, 7.72, 8.31], "O101": [1.92, 2.39, 5.91], "O102": [8.03, 0.1, 2.45], "O103": [8.56, 8.67, 5.49], "O104": [8.01, 4.65, 0.22], "Rh105": [1.33, 8.95, 7.93]}}, "gap_in_hse06_ev": 5.15, "gap_in_r2scan_ev": 4.05, "levels": [{"charges": "+2/+1", "above_valence_edge_in_hse06_ev": 0.37, "below_conduction_edge_in_hse06_ev": 4.77, "above_valence_edge_in_r2scan_ev": -0.17}, {"charges": "+1/0", "above_valence_edge_in_hse06_ev": 2.65, "below_conduction_edge_in_hse06_ev": 2.5, "above_valence_edge_in_r2scan_ev": 1.87}, {"charges": "0/−1", "above_valence_edge_in_hse06_ev": 3.81, "below_conduction_edge_in_hse06_ev": 1.34, "above_valence_edge_in_r2scan_ev": 2.98}], "vertical_levels": [{"from_charge": "+2", "to_charge": "+1", "above_valence_edge_in_hse06_ev": 1.59, "below_conduction_edge_in_hse06_ev": 3.56}, {"from_charge": "+1", "to_charge": "+2", "above_valence_edge_in_hse06_ev": -0.77, "below_conduction_edge_in_hse06_ev": 5.92, "notes_on_hse06": ["Here it lies within the valence band."]}, {"from_charge": "+1", "to_charge": "0", "above_valence_edge_in_hse06_ev": 4.53, "below_conduction_edge_in_hse06_ev": 0.62}, {"from_charge": "0", "to_charge": "+1", "above_valence_edge_in_hse06_ev": 0.72, "below_conduction_edge_in_hse06_ev": 4.43}, {"from_charge": "0", "to_charge": "−1", "above_valence_edge_in_hse06_ev": 5.41, "below_conduction_edge_in_hse06_ev": -0.26, "notes_on_hse06": ["Here it lies within the conduction band."]}, {"from_charge": "−1", "to_charge": "0", "above_valence_edge_in_hse06_ev": 2.3, "below_conduction_edge_in_hse06_ev": 2.85}], "u_by_charge_in_hse06_ev": {"+1": 2.28, "0": 1.16}, "states_in_hse06": [{"charge": "+2", "unpaired_electrons": 1, "carriers": "on or beside the defect", "lowest_of_the_charges_tried_at_fermi_levels": "below 0.37 eV", "formation_energy_in_r2scan_ev": 4.13, "correction_included_in_hse06_ev": 1.12, "bonds_of_the_added_Rh": "O at 1.91, O at 1.93, O at 1.98, O at 2.04, O at 2.06, O at 2.10 Å", "atoms_with_most_spin": [{"atom": "Rh105", "spin": 0.58}, {"atom": "O72", "spin": 0.27, "from_the_added_atom_angstrom": 1.9, "bonds": "Al at 1.81, Rh at 1.93, Mg at 2.11 Å"}, {"atom": "O94", "spin": 0.1, "from_the_added_atom_angstrom": 1.9, "bonds": "Rh at 1.91, Al at 2.05, Mg at 2.11, Mg at 2.25, Mg at 2.34 Å"}], "other_minima": [{"uncorrected_energy_over_this_in_hse06_ev": 0.92, "unpaired_electrons": 3}], "unpaired_electrons_tried_in_either_method": [1, 3, 5], "starts": {"HSE06": 2, "r²SCAN": 23}, "largest_force_ev_per_angstrom": 0.004, "relaxed_positions_of_atoms_that_moved_over_0.15_angstrom": {"Al2": [-0.87, 8.44, 9.82], "Al6": [6.46, 7.68, 3.01], "Al15": [5.62, 7.75, 0.43], "Al22": [3.35, 7.17, 1.93], "Al23": [8.36, 9.32, 1.21], "Al26": [3.44, 9.56, 5.81], "O52": [8.02, 9.96, 10.26], "O57": [9.83, 8.53, 0.7], "O69": [-0.33, 9.76, 8.66], "O72": [0.93, 8.55, 6.13], "O74": [5.09, 7.1, 2.2], "O89": [3.86, 8.14, 0.4], "O93": [7.18, 8.05, 1.4], "O94": [2.0, 9.34, 9.72], "O100": [3.15, 7.8, 8.23]}}, {"charge": "+1", "unpaired_electrons": 0, "carriers": "on or beside the defect", "lowest_of_the_charges_tried_at_fermi_levels": "above 0.37 eV and below 2.65 eV", "formation_energy_in_r2scan_ev": 3.95, "correction_included_in_hse06_ev": 0.34, "bonds_of_the_added_Rh": "O at 1.96, O at 2.03, O at 2.04, O at 2.06, O at 2.08, O at 2.09 Å", "other_minima": [{"uncorrected_energy_over_this_in_hse06_ev": 1.02, "unpaired_electrons": 2}], "unpaired_electrons_tried_in_either_method": [0, 2, 4], "starts": {"HSE06": 2, "r²SCAN": 18}, "largest_force_ev_per_angstrom": 0.012, "relaxed_positions_of_atoms_that_moved_over_0.15_angstrom": {"Al6": [6.48, 7.68, 3.02], "Al15": [5.63, 7.73, 0.43], "O69": [-0.35, 9.76, 8.67], "O74": [5.1, 7.08, 2.23], "O89": [3.88, 8.09, 0.42], "O93": [7.19, 8.04, 1.4], "O94": [1.96, 9.28, 9.86]}}, {"charge": "0", "unpaired_electrons": 1, "carriers": "on or beside the defect", "lowest_of_the_charges_tried_at_fermi_levels": "above 2.65 eV and below 3.81 eV", "formation_energy_in_r2scan_ev": 5.83, "bonds_of_the_added_Rh": "O at 2.04, O at 2.06, O at 2.07, O at 2.12, O at 2.32, O at 2.47 Å", "atoms_with_most_spin": [{"atom": "Rh105", "spin": 0.79}], "other_minima": [{"uncorrected_energy_over_this_in_hse06_ev": 0.96, "unpaired_electrons": 3}], "unpaired_electrons_tried_in_either_method": [1, 3], "starts": {"HSE06": 3, "r²SCAN": 16}, "largest_force_ev_per_angstrom": 0.01, "relaxed_positions_of_atoms_that_moved_over_0.15_angstrom": {"O69": [-0.44, 9.81, 8.95], "O100": [3.48, 7.62, 8.45]}}, {"charge": "−1", "unpaired_electrons": 0, "carriers": "on or beside the defect", "lowest_of_the_charges_tried_at_fermi_levels": "above 3.81 eV", "formation_energy_in_r2scan_ev": 8.81, "correction_included_in_hse06_ev": 0.03, "bonds_of_the_added_Rh": "O at 2.01, O at 2.07, O at 2.10, O at 2.19 Å", "other_minima": [{"uncorrected_energy_over_this_in_hse06_ev": 0.09, "unpaired_electrons": 2}], "unpaired_electrons_tried_in_either_method": [0, 2, 4], "starts": {"HSE06": 3, "r²SCAN": 14}, "largest_force_ev_per_angstrom": 0.02, "relaxed_positions_of_atoms_that_moved_over_0.15_angstrom": {"O69": [-0.52, 9.87, 9.11], "O72": [1.23, 8.87, 5.81], "O76": [2.63, 0.13, 7.41], "O100": [3.71, 7.39, 8.62], "Rh105": [1.53, 9.04, 7.86]}}]}